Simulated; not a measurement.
{"formula": "Ag7Au3Sn", "space_group": "P3m1", "property": "Mössbauer parameters", "of": {"nucleus": "119Sn"}, "method": {"name": "r²SCAN", "program": "dft", "known_error": "In our tests its isomer shifts missed 27 measured ones by 0.12 mm/s on average, and its splittings were typically a quarter off, and too large for tin(II)."}, "notes": ["The parameters are for atoms at rest. Velocities are for the γ ray of 23.87 keV. The splitting has the sign of eQVzz, for the excited level's tabulated quadrupole moment Q of −132 mb (Stone, IAEA, INDC(NDS)-0833, 2021).", "The isomer shift is against CaSnO₃ or SnO₂, from the density at the nucleus by a straight line that is fitted to the measured shifts of 27 sites. How well it ranks similar crystals hasn't been tested.", "Spin–orbit coupling is left out, which can move the gradients at and beside Au and Sn. In our tests it moved some heavy elements' by next to nothing, and Bi's in Bi₂Se₃ by over half."], "values": {"sites": {"Sn": {"isomer_shift_mm_per_s": 1.9, "quadrupole_splitting_mm_per_s": -0.32, "Vzz_1e21_V_per_m2": 3.89, "asymmetry": 0, "Vzz_axis": "along c"}}}, "structure": {"cell": {"a": 5.804, "c": 7.092}, "sites": [["Ag", "1a", 0, 0, 0], ["Ag", "3d", 0.5032, 0.4968, 0.0039], ["Ag", "3d", 0.8317, 0.1683, 0.6641], ["Au", "3d", 0.1649, 0.8351, 0.3283], ["Sn", "1b", "1/3", "2/3", 0.6554]], "relaxed_in": "r²SCAN", "starting_structure": "a calculated one from the Alexandria database"}, "ground_state": {"method": "r²SCAN", "program": "dft", "energy_above_hull_meV_per_atom": 99, "magnetic_order": "none"}, "notes_on_the_results": {"notes": ["By Löwdin's projections, Sn's valence shell holds 1.62 s and 3.25 p electrons, of which the p orbital along the axis of Vzz holds 1.05 electrons, and the two across it 1.10 each on average. These counts move charge from anions to cations, so they compare only between sites with like neighbours, and to about 0.03 electron. In our tests an imbalance of under 0.2 electron followed the gradient poorly. In a few test crystals an s electron was worth about +3.6 mm/s of shift, and a p electron −0.4."]}, "run_times": {"this_property": ["r²SCAN single point with electric field gradients (11 atoms, 972 k-points): 31 s on 16 vCPUs (Intel Xeon).", "r²SCAN single point with electric field gradients (11 atoms, 525 k-points): 83 s on 4 vCPUs (Intel Xeon).", "r²SCAN single point (11 atoms, 525 k-points): 1.8 min on 4 vCPUs (Intel Xeon).", "Together these used 21 vCPU-minutes."]}}